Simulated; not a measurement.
{"formula": "CsNaTl2Br8", "space_group": "I-4", "property": "refractive index and optical absorption", "method": {"name": "r²SCAN+rVV10 by independent particles, moved to HSE06's gap, without excitons, local fields, phonons or spin–orbit coupling", "program": "dft", "known_error": "In our tests on 54 crystals with direct gaps over 1.2 eV, it missed the refractive index measured below the gap by 3% on average, while Abbe numbers were about a quarter too high, and absorption near the edge was often only half the measured."}, "notes": ["If p, d or f levels of Tl form a band edge, spin–orbit coupling mixes them, which can brighten a weak or forbidden transition, though not one that parity forbids, and can shrink the spread between polarisations.", "The onsets share the error of HSE06's gap. In our tests on 150 semiconductors to which it gave 1 to 4 eV, HSE06 missed the measured gap by 0.3 eV on average, and was up to about 1 eV too narrow in ionic ones.", "The remaining notes are on the crystal's structure and ground state.", "The gap of a halide in r²SCAN+rVV10 is typically 25 to 35% too narrow, by our tests."], "caution": "Some of these results are doubtful; see the notes after them.", "structure": {"cell": {"a": 7.219, "c": 16.51}, "sites": [["Cs", "2a", 0, 0, 0], ["Na", "2c", 0, 0.5, 0.25], ["Tl", "2b", 0, 0, 0.5], ["Tl", "2d", 0, 0.5, 0.75], ["Br", "8g", 0.1565, 0.2433, 0.4059], ["Br", "8g", 0.1809, 0.7584, 0.8273]], "relaxed_in": "r²SCAN+rVV10", "starting_structure": "a calculated one from the Alexandria database"}, "values": {"refractive_index_at_long_wavelengths": 1.94, "electronic_permittivity": 3.76, "refractive_index_at_589_nm": 2.06, "refractive_index_at_589_nm_by_polarisation": {"across c": 2.08, "along c": 2.03}, "birefringence_at_long_wavelengths": 0.035, "birefringence_at_589_nm": 0.047, "abbe_number": null, "onset_of_direct_absorption_at_1_per_μm_eV": 2.66, "onset_above_band_gap_eV": 0.04, "onset_of_direct_absorption_at_10_per_μm_eV": 3.1, "direct_absorption_at_589_nm_per_μm": 0, "efficiency_of_an_ideal_solar_cell_0.5_μm_thick_by_direct_absorption_percent": 9.1}, "ground_state": {"method": "r²SCAN+rVV10", "program": "dft", "energy_above_hull_meV_per_atom": 47, "magnetic_order": "none"}, "notes_on_the_results": {"notes": ["Every transition is moved up by 0.73 eV, which makes the least direct gap 2.63 eV, as in HSE06. That is also its band gap.", "The transition across r²SCAN+rVV10's least direct gap, at Γ, is weak: its Kane energy 2|p|²/m is 1.00 eV, as a mean over polarisations (1.5 across c and 0.00 along c). That is summed over the 2 transitions within about 0.03 eV of the lowest. The first transition at that point whose mean Kane energy is 1 eV or more lies 1.77 eV higher.", "Some polarisation reaches 1 per μm at 2.65 eV, and at 2.81 eV all of them do, a spread of 0.17 eV. By axis, it is first reached at 2.65 eV across c and 2.81 eV along c.", "Up to 10 eV, the mean ε₂, smoothed by 0.1 eV, has peaks of 3.4 at 3.8 eV, 3.0 at 5.1 eV and 4.3 at 8.6 eV.", "The mean index rises by 0.1498 from 656 to 486 nm, for an Abbe number of 7.1, which doesn't count, since the crystal absorbs at or near those wavelengths.", "Sunlight (AM1.5G) offers 4.7 mA/cm² above the band gap of 2.63 eV, of which a film 500 nm thick on a mirror, with no reflection at its front, absorbs 4.3. With only the radiative loss of a perfect absorber with that gap, a film's efficiency would be 9.1%.", "Spin–orbit coupling, which is left out, narrows the least direct gap by 0.11 eV, and may move the onsets by as much."]}, "run_times": {"this_property": ["HSE06 single point with band energies (12 atoms, 32 k-points, bands at 3 k-points): 39 s on 16 vCPUs (Intel Xeon).", "r²SCAN+rVV10 single point with independent-particle optics (12 atoms, 36 k-points, 18-point k-mesh for the optics, 124 bands, k·p interpolation between the k-points): 65 s on 4 vCPUs (Intel Xeon).", "r²SCAN+rVV10 single point with independent-particle optics (12 atoms, 36 k-points, 1 k-point for the optics, 25 empty bands): 68 s on 4 vCPUs (Intel Xeon).", "Together these used 19 vCPU-minutes."]}}